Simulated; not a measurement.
{"formula": "La8AuGe5", "space_group": "I-4", "property": "relaxed structure and formation energy", "method": {"name": "r²SCAN", "program": "dft", "known_error": "On alloys and other crystals with few anions or none in our tests, it missed measured formation enthalpies by 0.05 eV per atom and volumes by 1.5% on average. Its competing phases and elements may have used any of our builds. Put on one zero, their energies agreed within 0.13 meV per atom in nine of ten, but about one magnetic run in fifty ended in another state."}, "notes": ["A learned potential took the relaxation's first steps, and DFT finished it. No distortion of lower symmetry was looked for, except any that an order of spins or orbitals brings, so the crystal may be unstable against one.", "The values with spin–orbit coupling rest on a further run, with no atom moved. All the others leave it out.", "The hull is built from a list of measured and predicted phases of these elements, in the same method. Most of those were relaxed by a learned potential and then loosely by DFT, which in a few left the potential's cell as it was.", "In our tests the cohesive energies of 22 transition metals missed by 0.4 eV per atom on average, and a compound carries its elements' errors in proportion.", "The states at the Fermi level are averaged over about 0.1 eV.", "A label such as La1 counts that element's sites, in the structure's order.", "The formation energy is relative to double hcp La, fcc Au and diamond Ge.", "Our list of phases has no other structure of this formula, so none was compared."], "structure": {"cell": {"a": 9.317, "c": 9.496}, "sites": [["La", "8g", 0.0682, 0.3182, 0.9412], ["La", "8g", 0.0707, 0.1857, 0.3143], ["Au", "2a", 0, 0, 0], ["Ge", "2c", 0, 0.5, 0.25], ["Ge", "8g", 0.1244, 0.2507, 0.6262]], "relaxed_in": "r²SCAN", "before_relaxation": {"source": "a calculated one from the Alexandria database", "space_group": "I-4", "cell": {"a": 9.322, "c": 9.437}, "sites": [["La", "8g", 0.0693, 0.3213, 0.9429], ["La", "8g", 0.0722, 0.1849, 0.3128], ["Au", "2a", 0, 0, 0], ["Ge", "2c", 0, 0.5, 0.25], ["Ge", "8g", 0.1245, 0.2499, 0.6267]]}}, "values": {"formation_energy_eV_per_atom": -0.916, "energy_above_hull_meV_per_atom": 26, "cohesive_energy_eV_per_atom": 4.79, "band_gap_eV": 0.0, "states_at_fermi_level_per_eV_per_atom": 0.67, "unenhanced_sommerfeld_coefficient_mJ_per_K2_per_mol_of_atoms": 1.57, "density_g_per_cm3": 6.73, "volume_Å3_per_atom": 29.44, "magnetic_order": "none", "formation_energy_with_spin_orbit_eV_per_atom": -0.923, "band_gap_with_spin_orbit_eV": 0.0, "states_at_fermi_level_with_spin_orbit_per_eV_per_atom": 0.62, "dimensions_of_bonding": 3, "is_polar": false, "nearest_neighbours_Å": {"La–Ge": 3.06, "La–Au": 3.08}, "neighbours": {"La1": "5 Ge at 3.07 to 3.45 Å, 1 Au at 3.08 Å and 5 La at 3.57 to 4.10 Å", "La2": "5 Ge at 3.06 to 3.41 Å, 1 Au at 3.51 Å and 5 La at 3.57 to 4.10 Å", "Au": "8 La (4 at 3.08 and 4 at 3.51 Å)", "Ge1": "8 La (4 at 3.06 and 4 at 3.45 Å)", "Ge2": "8 La at 3.06 to 3.42 Å"}, "lowest_mixture_of_other_formulas": [{"formula": "La4Ge3", "space_group": "I-43d", "share_of_atoms": 0.833, "formation_energy_eV_per_atom": -0.974, "structure_is_by_analogy": true}, {"formula": "LaAu", "space_group": "Cmcm", "share_of_atoms": 0.095, "formation_energy_eV_per_atom": -0.9, "structure_is_from": "the Materials Project"}, {"formula": "La2Au", "space_group": "Pnma", "share_of_atoms": 0.071, "formation_energy_eV_per_atom": -0.632, "structure_is_from": "the Materials Project"}], "energy_above_that_mixture_meV_per_atom": 26}, "notes_on_the_results": {"notes": ["The relaxed crystal is itself among the listed phases, one from Alexandria.", "No lower state came from starting with parallel or opposed spins."]}, "run_times": {"relaxation_and_ground_state": ["The learned potential PET-MAD, first guess at the structure, which DFT may not use (14 atoms): 11 s on 4 vCPUs (Intel Xeon).", "r²SCAN single point, 9 runs: from 25 s (14 atoms, 96 k-points, light settings) to 3.8 min (28 atoms, 48 k-points, spin-polarised, light settings) on 4 vCPUs, summing to 16 min.", "r²SCAN single point (14 atoms, 96 k-points, spin-polarised, light settings): 27 s on 16 vCPUs (AMD EPYC).", "r²SCAN single point (28 atoms, 48 k-points, spin-polarised, light settings): 5 s on one H100 GPU.", "r²SCAN relaxation (14 atoms, 96 k-points, 5 steps): 77 s on 4 vCPUs (Intel Xeon 6975P-C).", "r²SCAN single point with band energies (14 atoms, 108 k-points, bands at 89 k-points): 3.2 min on 4 vCPUs (Intel Xeon Platinum 8488C).", "r²SCAN single point with density of states (14 atoms, 4×4×4 k-mesh, 8×8×8 k-mesh for the density of states): 71 s on 4 vCPUs (Intel Xeon Platinum 8488C).", "r²SCAN+SOC single point with density of states (14 atoms, 4×4×4 k-mesh, 8×8×8 k-mesh for the density of states): 1.7 min on 16 vCPUs (AMD EPYC).", "Together these used 2.1 vCPU-hours and 5 s of an H100."]}}